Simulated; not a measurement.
{"formula": "Ba3MnTi2O8", "space_group": "P-3m1", "property": "band gap", "method": {"name": "HSE06, without phonons or spin–orbit coupling", "program": "dft", "known_error": "In our tests on 44 magnetic insulators of 3d metals, HSE06 missed the measured gap, mostly an edge of absorption, by 0.7 eV on average, and was usually too wide."}, "notes": ["The least direct gap is taken within one spin.", "Excitations within a partly filled d shell can absorb light far below this gap.", "The remaining notes are on the crystal's structure and ground state.", "r²SCAN+U can choose the wrong magnetic order, or give one to a crystal that really has none."], "caution": "The crystal's structure or ground state is in some doubt; see the notes after the results.", "values": {"band_gap_eV": 4.45, "gap_type": "between opposite spins", "valence_top_at": "A", "conduction_bottom_at": "Γ", "least_direct_gap_eV": 4.59, "least_direct_gap_at": "Γ", "sizes_of_the_largest_moments_within_atomic_spheres_μB": {"Mn": 4.27}}, "structure": {"cell": {"a": 5.853, "c": 7.489}, "sites": [["Ba", "1a", 0, 0, 0], ["Ba", "2d", "1/3", "2/3", 0.3501], ["Mn", "1b", 0, 0, 0.5], ["Ti", "2d", "1/3", "2/3", 0.784], ["O", "2d", "1/3", "2/3", 0.0214], ["O", "6i", 0.1683, 0.8317, 0.6849]], "relaxed_in": "r²SCAN+U (U = 1.7 eV on Mn and 1.4 eV on Ti)", "starting_structure": "a calculated one from the Alexandria database"}, "ground_state": {"method": "r²SCAN+U", "program": "dft", "energy_above_hull_meV_per_atom": 25, "band_gap_eV": 3.63, "magnetic_order": "ferromagnetic", "kind_of_order_is_decided_in_this_method": false}, "notes_on_the_results": {"notes": ["The valence top is in the majority spin, and the conduction bottom in the other.", "The remaining notes are on the crystal's structure and ground state.", "The magnetic order is undecided, since the lowest states are too close to rank with confidence.", "The gap depends on the order: in r²SCAN+U and on the same k-points, another state, with opposed spins and no net moment, has a gap that is 0.05 eV wider."]}, "run_times": {"this_property": ["HSE06 single point with band energies (14 atoms, 36 k-points, bands at 3 k-points, spin-polarised): 31 s on 16 vCPUs (AMD EPYC)."]}}